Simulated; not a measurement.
{"formula": "YbZn2Sb2", "space_group": "P-3m1", "property": "phonon-limited electrical resistivity", "method": {"name": "Harmonic phonons and their coupling to the electrons by linear response in r²SCAN, without spin–orbit coupling, and then the Boltzmann equation, whose result our own script scales to the converged plasma energy", "program": "dft", "known_error": "In our tests it gave 0.35 to 1.6 times the measured resistivities of 37 compounds, and typically 0.85 times, but no crystal in those tests has f electrons among its bands."}, "notes": ["The mesh of phonons stands for a supercell 17 Å wide. The electrons' smearing of 0.4 eV, with which the phonons were calculated, can hide a weak charge-density wave. For the sums over the Fermi surface, the phonons and their coupling were interpolated onto a much denser mesh.", "The resistivity that is given without an axis is the inverse of the conductivity's mean over directions, the mean free path is a mean too, and the plasma energy a root mean square.", "In our tests on 20 superconductors, λ in r²SCAN was typically 1.5 times the value inferred from experiment.", "The remaining notes are on the crystal's structure and ground state.", "r²SCAN binds trivalent Yb too weakly, by about 0.6 eV for each Yb atom beyond its usual error, and divalent YbCl₂ by 0.4, in our tests against measurement."], "caution": "Some of these results are doubtful; see the notes after them.", "structure": {"cell": {"a": 4.439, "c": 7.192}, "sites": [["Yb", "1a", 0, 0, 0], ["Zn", "2d", "1/3", "2/3", 0.363], ["Sb", "2d", "1/3", "2/3", 0.7459]], "relaxed_in": "r²SCAN+rVV10", "starting_structure": "a calculated one from the Materials Project"}, "values": {"resistivity_300K_microohm_cm": 63, "resistivity_by_axis_300K_microohm_cm": {"a": 52, "c": 110}, "resistivity_rise_300K_percent_per_K": 0.34, "resistivity_77K_microohm_cm": 14, "resistivity_of_8nm_wire_along_best_of_three_axes_300K_microohm_cm": 120, "current_weighted_mean_free_path_300K_nm": 13, "drude_lifetime_300K_fs": 27, "electronic_thermal_conductivity_by_wiedemann_franz_300K_W_per_m_K": 12, "plasma_energy_eV": 1.7, "plasma_energy_by_axis_eV": {"a": 1.9, "c": 1.1}, "root_mean_square_fermi_speed_1e6_m_per_s": 0.37, "states_of_both_spins_at_fermi_level_per_eV_per_atom": 0.19, "electron_phonon_coupling_lambda": 0.12, "transport_electron_phonon_coupling": 0.18, "phonon_energy_below_which_half_of_the_transport_coupling_lies_meV": 5.7, "phonon_energy_below_which_half_of_the_resistivity_at_77K_lies_meV": 5.2}, "ground_state": {"method": "r²SCAN+rVV10", "program": "dft", "energy_above_hull_meV_per_atom": 0, "magnetic_order": "none"}, "notes_on_the_results": {"notes": ["The ground state is a semimetal, whose bands overlap by under 0.5 eV, so the values depend strongly on where the functional puts the bands' edges. Two such crystals that we compared with measurements got only about a third of their measured resistivities.", "The values aren't for the structure given, but for the one to which it relaxes again in r²SCAN without dispersion forces, where its volume is 1.8% larger.", "The density of states is averaged over much less than 0.1 eV, and a mean over that range differs from it.", "In μΩ cm, the resistivity is 1207 times the transport coupling, λ_tr, over the square of the plasma energy in eV, times 0.99 for how fully 300 K excites the phonons, and times 0.86 for the rest: the current favours the states that scatter least, and the bands change within kT of the Fermi level. The rise with temperature and the value at 77 K are by Ziman's formula, which at 77 K lay 10 to 80% above the full Boltzmann equation in our tests.", "The wire is a square one along a, the best of three directions at right angles, whose walls scatter every electron diffusely. Wires in other directions may differ: in our two tests on cubic metals, they gave up to 7% more in NiAl, and about twice as much in ReO₃.", "The mean free path isn't scaled to the converged plasma energy, and its convergence with the mesh for the Fermi surface wasn't checked. With an eighth of the points on the mesh for the Fermi surface, the resistivity comes out 15% lower, and changes by up to 15% along single directions, and the wire's differs by 14%. The density of states on the mesh for the Fermi surface is 4% above the converged one, so λ is probably about as much too high. The figure that is given for the states at the Fermi level is the converged one, and not the mesh's. There were 2 runs, in which the phonons' mesh, the k-points and the Fermi surface's mesh stood for supercells of the following widths. At 13, 27 and 80 Å, the interpolated phonons lacked their usual correction, and λ was 0.12. The run at 17, 34 and 102 Å gave this result. At q = (0.5, 0, 0.5) in the reciprocal axes of the cell that is given, where a distortion would double the primitive cell, the phonons are merely interpolated, so an instability there could be missed. The usual correction of the interpolated phonons, from a finer mesh of k-points, couldn't be had, so they are interpolated plainly, which can put λ a fifth or more off.", "r²SCAN treats the f electrons of Yb as ordinary band electrons, which is wrong where they are nearly localised. Their repulsion, which is left out, makes them heavier and scatters the carriers, so the real resistivity may be several times higher. Semilocal functionals put Yb's filled 4f levels too high, which makes metals of some of its compounds that are really insulators, and this may be one. Spin–orbit coupling is left out, which may matter with Yb.", "The remaining notes are on the crystal's structure and ground state.", "r²SCAN puts ytterbium's filled 4f states too high, which often closes a gap. In that functional the crystal's electrons nearly fill whole bands, so the real one may well be a semiconductor.", "Spin–orbit coupling takes the ground state's density of states at the Fermi level from 0.23 to 1.01 per eV per atom. So large a change may come from a sharp peak, and is then unreliable."]}, "run_times": {"this_property": ["r²SCAN single point, 2 runs (5 atoms): 4 s (100 k-points) and 10 s (847 k-points) on 4 vCPUs (Intel Xeon).", "r²SCAN relaxation (5 atoms, 450 k-points, 5 steps): 16 s on 4 vCPUs (Intel Xeon).", "r²SCAN DFPT electron–phonon coupling with its ground state, Boltzmann resistivity and Eliashberg equations (5 atoms, 144 k-points, 18-point q-mesh, 3,888-point fine k- and q-mesh): 44 min on 16 vCPUs (Intel Xeon).", "r²SCAN DFPT electron–phonon coupling with its ground state, Boltzmann resistivity and Eliashberg equations (5 atoms, 288 k-points, 36-point q-mesh, 7,776-point fine k- and q-mesh): 45 min on 60 vCPUs (AMD EPYC).", "Together these used 57 vCPU-hours."]}}